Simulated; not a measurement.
{"formula": "P", "space_group": "P-3m1", "property": "Bader charges", "method": {"name": "r²SCAN+rVV10, with Bader's analysis of the density", "program": "our DFT code", "known_error": "In our tests on over 100 crystals, our DFT code's and VASP's mean charges of an element differed by 0.01 e in the median, and by about 0.3 e at most, in perchlorates, where our DFT code's match a calculation with all the electrons."}, "notes": ["A Bader charge is not an oxidation state: in a salt it's usually smaller, and in an alloy it also counts how the atoms share the space.", "Our own script averages the atoms' charges, and gives any maximum of the density on a bond between two like atoms of a non-metal or metalloid to those atoms."], "caution": "The crystal's structure or ground state is in some doubt; see the notes after the results.", "values": {"mean_charges_e": {"P": 0.0}, "mean_basin_volumes_Å3": {"P": 21.6}}, "structure": {"cell": {"a": 3.27, "c": 4.658}, "sites": [["P", "2d", "1/3", "2/3", 0.1317]], "relaxed_in": "r²SCAN+rVV10", "starting_structure": "a calculated one from the Alexandria database"}, "ground_state": {"method": "r²SCAN+rVV10", "program": "our DFT code", "energy_above_hull_meV_per_atom": 53, "magnetic_order": "none"}, "notes_on_the_results": {"notes": ["The remaining notes are on the crystal's structure and ground state.", "The crystal lies 53 meV per atom above another structure of this formula, in space group P2/c.", "In r²SCAN+rVV10, a gap as narrow as this crystal's is often half the real one, or less."]}, "run_times": {"this_property": ["Our DFT code, r²SCAN+rVV10 single point with Bader charges (2 atoms, 972 k-points): 4 s on 4 vCPUs (AMD EPYC)."]}}